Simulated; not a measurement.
{"formula": "Sb2O(SO4)(TeO3)", "space_group": "P-1", "property": "band gap", "method": {"name": "HSE06, without phonons or spin–orbit coupling, but for the values that name the coupling", "program": "dft"}, "notes": ["The change that spin–orbit coupling makes to the gap is from HSE06 made self-consistent with it.", "Coordinates of k are in the reciprocal axes of the conventional cell."], "values": {"band_gap_eV": 4.67, "gap_type": "indirect", "valence_top_at": "zone-boundary point k = (0.5, −0.5, 0.5)", "conduction_bottom_at": "zone-boundary point k = (0.5, 0, −0.5)", "least_direct_gap_eV": 4.88, "least_direct_gap_at": "zone-boundary point k = (0, 0.5, 0)", "band_gap_with_spin_orbit_eV": 4.61, "least_direct_gap_with_spin_orbit_eV": 4.81}, "structure": {"cell": {"a": 5.631, "b": 7.328, "c": 9.638, "alpha": 96.9, "beta": 90.74, "gamma": 110.42}, "sites": [["Sb", "2i", 0.1509, 0.1256, 0.1936], ["Sb", "2i", 0.1514, 0.8353, 0.5015], ["Te", "2i", 0.2194, 0.5348, 0.7677], ["S", "2i", 0.3991, 0.7492, 0.1104], ["O", "2i", 0.0555, 0.0337, 0.3819], ["O", "2i", 0.0593, 0.7039, 0.7036], ["O", "2i", 0.1468, 0.3818, 0.5853], ["O", "2i", 0.276, 0.861, 0.2103], ["O", "2i", 0.2671, 0.5385, 0.1165], ["O", "2i", 0.3312, 0.1895, 0.8469], ["O", "2i", 0.3629, 0.7954, 0.9666], ["O", "2i", 0.4685, 0.3117, 0.2973]], "relaxed_in": "r²SCAN", "starting_structure": "a calculated one from the Open Quantum Materials Database"}, "ground_state": {"method": "r²SCAN", "program": "dft", "energy_above_hull_meV_per_atom": 0, "band_gap_eV": 3.9, "band_gap_with_spin_orbit_eV": 3.84, "magnetic_order": "none"}, "notes_on_the_results": {"on_the_method": {"known_error": "In our tests on crystals other than halides to which it gave 4 to 6 eV, HSE06 missed 14 measured band gaps by 0.4 eV on average, nearly always too narrow, and 28 edges of absorption by as much, either way."}}, "run_times": {"this_property": ["HSE06 single point with band energies, 2 runs (24 atoms): 21 s (12 k-points, bands at 2 k-points) and 36 s (18 k-points, bands at 9 k-points) on 16 vCPUs (AMD EPYC).", "HSE06+SOC single point with band energies (24 atoms, 12 k-points, bands at 2 k-points): 84 s on 32 vCPUs (AMD EPYC).", "Together these used 60 vCPU-minutes."]}}